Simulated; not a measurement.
{"formula": "VO2", "space_group": "C2/c", "property": "magnetic ground state among collinear orders", "method": {"name": "r²SCAN+U (U = 1 eV on V)", "program": "dft", "known_error": "On oxides and halides with a U in our tests, it told rightly whether a magnet has a net moment or is an antiferromagnet in 158 of 184, missed measured ordered moments by 0.3 μB on average, and gave an order to 10 of 11 that really have none. Its competing phases and elements may have used one too. Put on one zero, their energies agreed within 0.13 meV per atom in nine of ten, but about one magnetic run in fifty ended in another state."}, "notes": ["The moments are spins alone, and a site's is that within a sphere whose radius is about 0.4 of its atom's shortest bond.", "A label such as V1 counts that element's sites, in the structure's order.", "In our tests on oxides, the gap in r²SCAN with a U missed measured ones by 0.5 eV on average, and was about as often too wide as too narrow.", "With a U, an order of the d orbitals can distort a crystal far more than it really does."], "caution": "Some of these results are doubtful; see the notes after them.", "values": {"magnetic_order": "ferromagnetic", "kind_of_order_is_decided_in_this_method": false, "net_moment_μB_per_formula_unit": 1.0, "magnetisation_T": 0.33, "site_moments_μB": {"V1": 1.5, "V2": 0.12, "O1": -0.04}, "list_of_orders": [{"order": "parallel spins", "energy_meV_per_magnetic_atom": 0}, {"order": "spins opposed in none of the V1–V1 pairs at 3.10 Å, half at 4.99 Å and all at 5.59 Å", "energy_meV_per_magnetic_atom": 2.1}, {"order": "spins opposed in half of the V1–V1 pairs at 3.10 Å, none at 4.99 Å and none at 5.59 Å", "energy_meV_per_magnetic_atom": 2.8}, {"order": "spins opposed in half of the V1–V1 pairs at 3.10 Å, half at 4.99 Å and all at 5.59 Å", "energy_meV_per_magnetic_atom": 3.2}, {"order": "spins opposed in all of the V1–V1 pairs at 3.10 Å, half at 4.99 Å and all at 5.59 Å", "energy_meV_per_magnetic_atom": 4.3}]}, "structure": {"cell": {"a": 5.586, "b": 8.249, "c": 6.213, "beta": 91.24}, "sites": [["V", "4a", 0, 0, 0], ["V", "4e", 0, 0.3569, 0.25], ["O", "8f", 0.0005, 0.2366, 0.0352], ["O", "8f", 0.2347, 0.0234, 0.7461]], "relaxed_in": "r²SCAN+U (U = 1 eV on V)", "starting_structure": "a calculated one from the Open Quantum Materials Database"}, "ground_state": {"method": "r²SCAN+U", "program": "dft", "energy_above_hull_meV_per_atom": 22}, "notes_on_the_results": {"notes": ["By their coarse meshes of k-points, the list's energies can be several meV off.", "The crystal's relaxation began in space group Cmcm with 12 atoms in the primitive cell, and didn't keep that symmetry.", "The crystal lies 22 meV per atom above another structure of this formula, one from our own calculations in space group P2_1/c.", "Another structure of this formula, a measured one (COD 3000344) in space group P2_1/c, lies 13 meV per atom below the crystal.", "The magnetic order is undecided, since the lowest states are too close to rank with confidence. One of them has opposed spins and no net moment, and the values are for another.", "This is the lowest state found from 11 collinear starts. The list's distances and energies, per magnetic atom, are from rougher runs with fewer k-points, on the structure to which parallel spins first relaxed. With the two compared states relaxed and with the full k-points, the best other state (spins opposed in all of the pairs at 3.10 Å, none at 4.99 Å and none at 5.59 Å) lies 0.9 meV per magnetic atom higher. In the rougher runs, an opposed order at +3.6 meV per magnetic atom has a gap in r²SCAN+U that is 0.28 eV wider than parallel spins'. The list leaves out further states, from +3.6 up. The atoms that count as magnetic here are half of the V.", "Parallel spins gain 18.2 meV per magnetic atom by a distortion that changes the crystal's symmetry, to which an opposed order led, and the comparison allows for that.", "The electrons with a U may settle in several states, and this is the lowest that a search found in this cell. The orbitals with a U have less symmetry than the starting structure, and the atoms were free to follow. A run that starts from free atoms' orbitals, with high parallel spins, ends instead in another insulating state. That lies 5 meV per atom above the lowest state that a search of the orbitals finds, with both on a starting guess that a learned potential had relaxed and DFT hadn't."]}}